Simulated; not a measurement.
{"formula": "MgMn5O7F", "space_group": "R3m", "property": "magnetic ground state among collinear orders", "method": {"name": "r²SCAN+U (U = 1.7 eV on Mn)", "program": "dft", "known_error": "On oxides and halides with a U in our tests, it told rightly whether a magnet has a net moment or is an antiferromagnet in 158 of 184, missed measured ordered moments by 0.3 μB on average, and gave an order to 10 of 11 that really have none. Its competing phases and elements may have used any of our builds. Put on one zero, their energies agreed within 0.13 meV per atom in nine of ten, but about one magnetic run in fifty ended in another state."}, "notes": ["The moments are spins alone, and a site's is that within a sphere whose radius is about 0.4 of its atom's shortest bond.", "A label such as Mn1 counts that element's sites, in the structure's order.", "In our tests on oxides of divalent Mn or Ni, the gap in r²SCAN with a U was mostly too narrow, by up to 1.8 eV."], "caution": "Some of these results are doubtful; see the notes after them.", "values": {"magnetic_order": "antiferromagnetic", "kind_of_order_is_decided_in_this_method": true, "net_moment_μB_per_formula_unit": 0.0, "site_moments_μB": {"Mn1": [3.91, -3.91], "Mn2": [4.22, -4.22], "Mn3": [3.4, -3.4], "O1": [0.2, -0.2], "O3": [0.05, -0.05], "F": [0.07, -0.07]}, "list_of_orders": [{"order": "the ground state's order (spins opposed in none of the Mn2–Mn3 pairs at 3.04 Å, all at 3.10 Å and none of the Mn1–Mn3 pairs at 3.53 Å)", "energy_meV_per_magnetic_atom": -29}, {"order": "spins opposed in all of the Mn2–Mn3 pairs at 3.04 Å, none at 3.10 Å and none of the Mn1–Mn3 pairs at 3.53 Å", "energy_meV_per_magnetic_atom": -29}, {"order": "spins opposed in all of the Mn2–Mn3 pairs at 3.04 Å, all at 3.10 Å and all of the Mn1–Mn3 pairs at 3.53 Å", "energy_meV_per_magnetic_atom": -23}, {"order": "parallel spins", "energy_meV_per_magnetic_atom": 0}]}, "structure": {"cell": {"a": 6.074, "c": 15.031}, "sites": [["Mg", "3a", 0, 0, 0], ["Mn", "3a", 0, 0, 0.2169], ["Mn", "3a", 0, 0, 0.5994], ["Mn", "9b", 0.1616, 0.8384, 0.4307], ["O", "3a", 0, 0, 0.3475], ["O", "9b", 0.1501, 0.8499, 0.7017], ["O", "9b", 0.1832, 0.8168, 0.1679], ["F", "3a", 0, 0, 0.8714]], "relaxed_in": "r²SCAN+U (U = 1.7 eV on Mn)", "starting_structure": "a calculated one from the Materials Project"}, "ground_state": {"method": "r²SCAN+U", "program": "dft", "energy_above_hull_meV_per_atom": 53}, "notes_on_the_results": {"notes": ["By their coarse meshes of k-points, the list's energies can be several meV off.", "Spins are parallel out to 2.94 Å, and opposed in half of the Mn2–Mn3 pairs at 3.06 Å and in none of the Mn3–Mn3 pairs at 3.13 Å.", "This is the lowest state found from 12 collinear starts. The list's distances and energies, per Mn, are from rougher runs with fewer k-points, on the structure relaxed from parallel spins. With the two compared states relaxed and with the full k-points, this state lies 33 meV per Mn below parallel spins. The list leaves out further states, from −17.9 up.", "The electrons with a U may settle in several states, and this is the lowest that a search found in this cell."]}}